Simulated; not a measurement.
{"formula": "AlTaO4", "space_group": "I4_1md", "property": "piezoelectric response", "method": {"name": "r²SCAN, from the Berry phases and stresses of strained cells, the Born charges and the vibrations at Γ, at 0 K", "program": "dft", "known_error": "In our tests of r²SCAN on three crystals like wurtzite, d₃₃ was 2 to 20% from the measured one, and a soft crystal's coefficients, or those whose electrons' and atoms' parts largely cancel, can be much further off."}, "notes": ["The coefficients are the independent ones of one domain, in Voigt's notation, with x along a and y in the plane of a and b. e is for a held strain, and d for a free crystal. Both change sign in the inverted crystal.", "The values leave out spin–orbit coupling.", "The remaining notes are on the crystal's structure and ground state.", "In a wide-gap oxide of Ti, V, Nb, Ta, Mo or W, the gap in r²SCAN is typically 0 to 15% below the measured edge of absorption, by our tests."], "structure": {"cell": {"a": 6.468, "c": 5.914}, "sites": [["Al", "4a", 0, 0, 0], ["Ta", "4a", 0, 0, 0.4895], ["O", "8b", 0, 0.1941, 0.7623], ["O", "8b", 0, 0.1997, 0.2486]], "relaxed_in": "r²SCAN", "starting_structure": "a calculated one from the Alexandria database"}, "values": {"largest_longitudinal_e_C_per_m2": 1.05, "largest_longitudinal_d_pC_per_N": 2.5, "largest_shear_d_pC_per_N": 4.6, "size_of_hydrostatic_d_pC_per_N": 1.2, "largest_longitudinal_g_mV_m_per_N": 15.1, "largest_thickness_coupling_k2_percent": 1.3, "largest_shear_thickness_coupling_k2_percent": 0.9, "largest_clamped_film_e31f_C_per_m2": 0.41, "largest_harvesting_figure_GPa": 0.68, "e_C_per_m2": {"e15": -0.62, "e31": -0.06, "e33": -1.05}, "d_pC_per_N": {"d15": -4.6, "d31": 0.6, "d33": -2.5}, "elastic_constants_GPa": {"C11": 470, "C12": 52.4, "C13": 156, "C33": 503, "C44": 136, "C66": 64.4}}, "ground_state": {"method": "r²SCAN", "program": "dft", "energy_above_hull_meV_per_atom": 42, "magnetic_order": "none"}, "notes_on_the_results": {"notes": ["The longitudinal e is largest in size along c, at −1.05 C/m². Of that, −0.13 comes from the electrons with the atoms held, and −0.92 from the atoms' shifts, to which the vibration at 340 cm⁻¹ (77% O and 23% Ta, by kinetic energy) gives −0.74.", "A plate's most nearly longitudinal thickness vibration has a coupling k² of up to 1.3%, with the plate's normal along c. Along it, the static permittivity with the cell held is 18.2, and the stiffness against stretching is 503 GPa. A shear thickness vibration's k² is up to 0.9%, with the normal along any direction normal to c. Its motion is along (x, y, z) = (0.00, 0.00, 1.00) if the normal lies along x, with an e of 0.62 C/m² in size and a stiffness at zero field of 136 GPa. The static permittivity along that normal is 35.1.", "In a film that its substrate holds in the plane, the transverse coefficient e₃₁,f, which is the charge on its faces for a stretch in the plane, is up to 0.41 C/m² in size, with the film's normal along (x, y, z) = (0.54, 0.54, 0.65). With that normal, e₃₁,f is +0.41 C/m² for a stretch along (x, y, z) = (−0.46, −0.46, 0.76), against +0.21 for one across that. Of the +0.41, +0.02 comes from the electrons with the atoms held, and +0.39 from the atoms' shifts, to which the vibration at 210 cm⁻¹ (49% Ta and 44% O, by kinetic energy) gives +0.44. The harvesting figure e₃₁,f²/ε is up to 0.68 GPa, with the normal along (x, y, z) = (0.49, 0.49, 0.72), where e₃₁,f is 0.40 C/m² in size and the film's relative permittivity is 26.5.", "In size, the largest longitudinal d is 2.5 pC/N, along any direction 20° from c. The largest voltage coefficient g of a plate with electrodes on its faces, which is d over the free crystal's permittivity, both along its normal, is 15.1 mV m/N, along c. The largest shear coefficient of any cut is 4.6 pC/N in size, with the field along any direction normal to c, and the shear in a plane that contains the field. The hydrostatic coefficient, which is the polarisation that an equal pressure on all sides gives, is 1.2 pC/N in size. For a field along the polar axis, in whichever sense gives the larger result, the least of the three principal strain coefficients is −0.6 pC/N. That is no further from zero than its error of 0.8 pC/N, so its sign isn't settled.", "The remaining notes are on the crystal's structure and ground state.", "The crystal lies 42 meV per atom above another structure of this formula, a measured one (COD 9004254) in space group Pbcn."]}, "run_times": {"this_property": ["r²SCAN DFPT Γ-point phonons, permittivity and Born charges with their ground state (12 atoms, 72 k-points, further k-points of its own for the field's response): 22 s on 16 vCPUs (AMD EPYC).", "r²SCAN single point with Berry-phase polarisation, 5 runs (12 atoms, 5×5×5 k-mesh): 10 to 13 s each on 4 vCPUs (AMD EPYC), summing to 55 s.", "Together these used 9.5 vCPU-minutes."]}}